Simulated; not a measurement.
{"formula": "InP", "space_group": "F-43m", "property": "relaxed structure and ground state", "method": {"name": "MS2", "program": "VASP 6.6.1", "in_general": "The crystal is relaxed with density functional theory in VASP, a plane-wave PAW code, using MS2, a meta-GGA functional, with spin. DFT starts from a learned potential's guess (PET-MAD or PET-OMat) where that lies near the starting structure, and from the starting structure too where the guess goes far. A few collinear magnetic orders are tried wherever a moment survives, and the relaxation keeps the starting symmetry unless such an order lowers it. All this is at 0 K, for perfectly ordered crystals, without zero-point energy, spin–orbit coupling, a Hubbard U or long-range dispersion forces. VASP gives the energies, forces and stresses, and our own optimiser moves the atoms and the cell, with the stress corrected for the finite cutoff. In our tests, runs on one structure settled in states up to 0.17 eV per atom apart, and volumes were up to 8% too small."}, "structure": {"cell": {"a": 5.905}, "sites": [["In", "4a", 0, 0, 0], ["P", "4c", 0.25, 0.25, 0.25]], "relaxed_in": "MS2", "starting_structure": "a measured one from the Crystallography Open Database", "before_relaxation": {"space_group": "F-43m", "cell": {"a": 5.869}, "sites": [["In", "4a", 0, 0, 0], ["P", "4c", 0.25, 0.25, 0.25]]}}, "values": {"volume_Å3_per_atom": 25.74, "density_g_per_cm3": 4.7, "formation_energy_eV_per_atom": -0.224, "band_gap_eV": 1.0, "least_direct_gap_eV": 1.0, "magnetic_order": "none"}, "measured": ["Measured at an unlisted temperature: a = 5.869 Å (Wyckoff, Crystal Structures, volume 1, 1963; COD 9008852). The relaxed volume is 1.9% larger."], "notes_on_the_results": {"notes": ["Relaxed InP: space group F-43m, 2 atoms in the primitive cell, 25.74 Å³ per atom, 4.70 g/cm³", "Neighbours: In has 4 P at 2.56 Å [InP₄ tetrahedron]. P has 4 In at 2.56 Å.", "Formation energy: −0.224 eV per atom, from tetragonal In (space group I4/mmm) and black P (space group Cmce; measured enthalpies start from red P or else from white P, which lies higher).", "Magnetism: no moments survive from a start with parallel spins.", "Band gap (MS2): 1.00 eV, direct, at Γ."]}, "run_times": {"this_calculation": ["VASP, MS2 single point, 2 runs (2 atoms): 25 s (5×5×5 k-mesh, spin-polarised, light settings) and 32 s (7×7×7 k-mesh) on 4 vCPUs (AMD EPYC).", "The learned potential PET-OMat, finite-difference Hessian to precondition DFT's relaxation (2 atoms): 9 s on 4 vCPUs (AMD EPYC).", "VASP, MS2 relaxation (2 atoms, 5×5×5 k-mesh, 3 steps): 82 s on 4 vCPUs (AMD EPYC).", "VASP, MS2 single point with band energies (2 atoms, 6×6×6 k-mesh, bands at 53 k-points): 75 s on 4 vCPUs (Intel Xeon).", "Together these used 15 vCPU-minutes."]}}